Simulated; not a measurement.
{"formula": "Cr5Ir6Al", "space_group": "Immm", "property": "orbital make-up of the electronic states", "method": {"name": "r²SCAN, with Löwdin's projections of the states", "program": "our DFT code", "known_error": "In our tests on 61 crystals, our DFT code and VASP agreed within 0.05 eV on a centre and 1 point on a share nine times in ten, but another choice of orbitals often changes a share by 10 to 60% of itself, and typically moves a centre by 0.1 eV, or by 0.3 for an early metal's d and 0.7 for a metal's p."}, "notes": ["Our DFT code projects the states on free atoms' orbitals, made orthogonal by Löwdin's method, and our own script averages over energy, so counts and shares are approximate.", "A shell's centre is the mean energy of the middle 80% of its filled states, over all its element's atoms, and its marks are the means around their 10% and 90% points. Its count includes its share of the bonds, so a formally empty shell has one too.", "Energies are from the Fermi level, and states are counted down to −12 eV, or −17 for Cr 3d and Al 3p. A shell may have gaps between its marks, so its centre is a mean and needn't be a level. Weight in a distant band can pull a mark far out, and the centre too.", "Densities of states are of both spins, and are converged to about 5%, except beside narrow peaks and in dips. Those at the Fermi level are averaged over about 0.1 eV, so beside a steep edge they take in its tail.", "The rest of the states lies in shells that aren't named, such as most elements' outer s, or in no orbital, as between the atoms. Most metals' empty p shells aren't projected on, so their neighbours' counts and shares take in part of that weight.", "These states are calculated without spin–orbit coupling, which would split Ir 5d.", "The remaining notes are on the crystal's structure and ground state.", "r²SCAN puts the magnetic metals Cr, Fe and Co too low in energy beside many of their compounds, so one that has been made can seem unstable, most of all where that element is among its competing phases.", "r²SCAN can give a metal moments that are too large, or that the real one lacks, and can choose the wrong order.", "r²SCAN's large moments on Cr made several metals' volumes over 5% too large in our tests."], "values": {"filled_shells": {"Cr 3d": {"electrons_per_atom": 4.9, "centre_eV": -2.13, "lower_mark_eV": -4.9, "upper_mark_eV": -0.4}, "Ir 5d": {"electrons_per_atom": 8.0, "centre_eV": -3.23, "lower_mark_eV": -5.4, "upper_mark_eV": -0.9}, "Al 3p": {"electrons_per_atom": 2.4, "centre_eV": -4.33, "lower_mark_eV": -7.2, "upper_mark_eV": -0.8}}, "states_at_the_fermi_level_per_eV_per_atom": 0.7, "mean_states_per_eV_per_atom_in_ranges_from_the_fermi_level": {"−1.5 to 0 eV": 1.18, "−0.3 to 0 eV": 0.9, "0 to 0.3 eV": 0.6, "0 to 1.5 eV": 0.52}, "shares_at_the_fermi_level_percent": {"Cr 3d": 45, "Ir 5d": 38, "Al 3p": 3, "the rest": 14}, "states_at_the_fermi_level_per_eV_per_atom_of_its_element": {"Cr 3d": 0.76, "Ir 5d": 0.53, "Al 3p": 0.21}}, "structure": {"cell": {"a": 3.963, "b": 6.985, "c": 11.817}, "sites": [["Cr", "2a", 0, 0, 0], ["Cr", "4i", 0, 0, 0.3171], ["Cr", "4j", 0.5, 0, 0.1539], ["Ir", "4h", 0, 0.2267, 0.5], ["Ir", "8l", 0, 0.2629, 0.1673], ["Al", "2d", 0.5, 0, 0.5]], "relaxed_in": "r²SCAN", "starting_structure": "a calculated one from the Alexandria database"}, "ground_state": {"method": "r²SCAN", "program": "our DFT code", "energy_above_hull_meV_per_atom": 25, "magnetic_order": "antiferromagnetic"}, "notes_on_the_results": {"notes": ["Within 1.5 eV of the Fermi level the density of states, per eV and atom and averaged over about 0.1 eV, is highest (1.43) at −0.80 eV. Within 1.5 eV of the Fermi level it is lowest (0.40) at the upper end of that range."]}, "run_times": {"this_property": ["Our DFT code, r²SCAN single point with density of states (24 atoms, 135 k-points, 1,020-point k-mesh for the density of states, spin-polarised): 7.1 min on 16 vCPUs (Intel Xeon)."]}}